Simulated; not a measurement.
{"formula": "ZrN", "space_group": "Fm-3m", "property": "relaxed structure and ground state", "method": {"name": "r²SCAN-L", "program": "VASP 6.6.1", "in_general": "The crystal is relaxed with density functional theory in VASP, a plane-wave PAW code, using r²SCAN-L, a meta-GGA functional that takes the density's Laplacian in place of the orbitals' kinetic energy, with spin. DFT starts from a learned potential's guess (PET-MAD or PET-OMat) where that lies near the starting structure, and from the starting structure too where the guess goes far. A few collinear magnetic orders are tried wherever a moment survives, and the relaxation keeps the starting symmetry unless such an order lowers it. All this is at 0 K, for perfectly ordered crystals, without zero-point energy, spin–orbit coupling, a Hubbard U or long-range dispersion forces. VASP gives the energies, forces and stresses, and our own optimiser moves the atoms and the cell, with the stress corrected for the finite cutoff. With moments it converges badly in VASP at these settings. In our tests on 16 small magnets a tenth of its runs failed, and only four crystals had a result after four or more hours on 16 CPUs. Four elements that it doesn't take here converged in it to energies that seem too low by over 0.1 eV per atom, and a compound could do the same.", "caveats": ["In our tests this functional took one or more elements, which it isn't run on, to energies that seem too low by over 0.1 eV per atom. A compound could do the same."]}, "structure": {"cell": {"a": 4.588}, "sites": [["Zr", "4a", 0, 0, 0], ["N", "4b", 0.5, 0.5, 0.5]], "relaxed_in": "r²SCAN-L", "starting_structure": "a measured one from the Crystallography Open Database", "before_relaxation": {"space_group": "Fm-3m", "cell": {"a": 4.578}, "sites": [["Zr", "4a", 0, 0, 0], ["N", "4b", 0.5, 0.5, 0.5]]}}, "values": {"volume_Å3_per_atom": 12.07, "density_g_per_cm3": 7.24, "formation_energy_eV_per_atom": -1.853, "band_gap_eV": 0.0, "magnetic_order": "none"}, "measured": ["Measured at an unlisted temperature: a = 4.578 Å (Monatshefte für Chemie 106, 1137, 1975; COD 1538058). The relaxed volume is 0.7% larger."], "notes_on_the_results": {"notes": ["Relaxed ZrN: space group Fm-3m, 2 atoms in the primitive cell, 12.07 Å³ per atom, 7.24 g/cm³", "Neighbours: Zr has 6 N at 2.29 Å and 12 Zr at 3.24 Å [ZrN₆ octahedron]. N has 6 Zr at 2.29 Å.", "Formation energy: −1.853 eV per atom, from hcp Zr (space group P6_3/mmc) and N₂ molecules.", "Magnetism: no moments. No lower state came from starting with parallel spins.", "Band gap (r²SCAN-L): none, so it is a metal. The density of states at the Fermi level, averaged over about 0.1 eV, is 0.34 per eV per atom."]}, "run_times": {"this_calculation": ["VASP, r²SCAN-L single point, 3 runs (2 atoms, light settings): from 19 s (12×12×12 k-mesh) to 25 s (6×6×6 k-mesh, spin-polarised) on 4 vCPUs, summing to 68 s.", "The learned potential PET-OMat, finite-difference Hessian to precondition DFT's relaxation, 2 runs (2 atoms): 9 to 10 s each on 4 vCPUs.", "VASP, r²SCAN-L relaxation, 2 runs (2 atoms, 3 steps): 65 s (12×12×12 k-mesh) and 3.4 min (16×16×16 k-mesh) on 4 vCPUs (AMD EPYC).", "VASP, r²SCAN-L single point with band energies (2 atoms, 12×12×12 k-mesh, bands at 145 k-points): 58 s on 4 vCPUs (AMD EPYC).", "Together these used 27 vCPU-minutes."]}}